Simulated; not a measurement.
{"formula": "Cs2CaYbAs2", "space_group": "P-4m2", "property": "band gap", "method": {"name": "HSE06, without phonons or spin–orbit coupling, but for the values that name the coupling", "program": "dft", "known_error": "In our tests on two compounds of divalent ytterbium, HSE06's gap without spin–orbit coupling was 0.3 and 0.85 eV narrower than the measured one."}, "notes": ["HSE06's band edges were sought on its k-mesh, at points where the ground state's bands lie at or near their edges, and where its own levels pointed to a narrower gap. So a place that symmetry doesn't fix is usually taken from those bands, and is only rough.", "The change that spin–orbit coupling makes to the gap is from HSE06 made self-consistent with it.", "HSE06 puts ytterbium's filled 4f levels too high, so a gap that starts from them is too narrow, and far too narrow with the coupling.", "Coordinates of k are in the reciprocal axes of the conventional cell.", "The remaining notes are on the crystal's structure and ground state.", "r²SCAN binds trivalent Yb too weakly, by about 0.6 eV for each Yb atom beyond its usual error, and divalent YbCl₂ by 0.4, in our tests against measurement."], "caution": "The crystal's structure or ground state is in some doubt; see the notes after the results.", "values": {"band_gap_eV": 1.58, "gap_type": "indirect", "valence_top_at": "near k = (0.5, 0.25, 0)", "conduction_bottom_at": "Γ", "least_direct_gap_eV": 1.64, "least_direct_gap_at": "Γ", "band_gap_with_spin_orbit_eV": 1.04, "least_direct_gap_with_spin_orbit_eV": 1.07}, "structure": {"cell": {"a": 5.116, "c": 8.222}, "sites": [["Cs", "2g", 0, 0.5, 0.3747], ["Ca", "1a", 0, 0, 0], ["Yb", "1b", 0.5, 0.5, 0], ["As", "2g", 0, 0.5, 0.8237]], "relaxed_in": "r²SCAN+rVV10", "starting_structure": "a calculated one from the Open Quantum Materials Database"}, "ground_state": {"method": "r²SCAN+rVV10", "program": "dft", "energy_above_hull_meV_per_atom": 6, "band_gap_eV": 0.0, "band_gap_with_spin_orbit_eV": 0.0, "magnetic_order": "none"}, "notes_on_the_results": {"notes": ["The structure was relaxed as a metal's, since r²SCAN+rVV10 leaves it no gap.", "The remaining notes are on the crystal's structure and ground state.", "r²SCAN puts ytterbium's filled 4f states too high, which often closes a gap. In that functional the crystal's electrons nearly fill whole bands, so the real one may well be a semiconductor.", "Spin–orbit coupling takes the ground state's density of states at the Fermi level from 0.22 to 6.60 per eV per atom. So large a change may come from a sharp peak, and is then unreliable."]}, "run_times": {"this_property": ["HSE06 single point with band energies (6 atoms, 64 k-points, bands at 1 k-point): 56 s on 16 vCPUs (AMD EPYC).", "HSE06+SOC single point with band energies (6 atoms, 64 k-points, bands at 1 k-point): 5.1 min on 16 vCPUs (AMD EPYC).", "Together these used 96 vCPU-minutes."]}}